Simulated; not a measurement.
{"property": "adsorption energy", "adsorbate": "SiMe3Cl", "adsorbate_name": "chlorotrimethylsilane", "adsorbate_formula": "C3H9ClSi", "surface": "bare Nb(110)", "series": ["Adsorption of SiMe3Cl on the close-packed faces of bare metals, changing the metal"], "definition": "The energy of the slab with one adsorbate, less those of the relaxed clean slab and the free adsorbate, so that a negative one means binding. It has no zero-point, thermal or spin–orbit term.", "method": "Plane-wave PAW DFT, with a dipole correction and Gaussian smearing of 0.2 eV, extrapolated to none. r²SCAN+rVV10 relaxed the slabs at a cutoff of 570 eV with a Γ-centred 3×3 mesh. rev-vdW-DF2 and vdW-DF2 each relaxed the lowest structure and its references again, with no search of its own (so a looser form may be lower in it) and with the slab scaled to its own lattice, at 510 eV (570 for vdW-DF2). The free adsorbate is in a box, at Γ with 0.01 eV of smearing, relaxed from a conformer that the learned potential OrbMol chose. The DFT code's cutoffs are the middle of a smooth edge, and its single points have its search for lower electronic states. The slab's runs have no spin.", "slab": "The slab was cut from the bulk crystal, with 4 atomic layers. The lowest 2 are held at the bulk's places. Its cell has 64 Nb, and one adsorbate on one side, which is 0.81 per nm².", "search": "The learned potential PET-MAD with D3 and another learned potential proposed poses from 240 starts and 48 further moves. DFT took a few steps in 13 trials, and went on to relax 6. The search was for the whole molecule, and didn't look for its reactions, whose products may lie much lower. Starts were put in contact, so a barrier may lie between the gas and a structure here.", "known_errors": "Against 16 measured energies of NH₃ and small organic molecules on Cu, Ag, Au and Pt, r²SCAN+rVV10 failed our check. It missed them by 0.22 eV on average (31% of their mean), always binding too strongly, and changes between like cases by 0.22 eV (42%). The other methods' errors in the energies were 11% in rev-vdW-DF2, 34% in vdW-DF2 and 55% in RPBE (4 cases). None of those adsorbates had Cl or Si. Against the RPA on its own structures, on Cu, Ru, Mo and TiN, r²SCAN+rVV10 bound molecules more strongly by 0.42 eV on average (44%, in 38 cases), and atoms and radicals by 0.45 eV (12%, in 17). rev-vdW-DF2 did so by 21% and 13%. In 70 random cases, two searches that were at least as thorough as this one differed by over 0.05 eV in five (by up to 1.2 eV, or about 50%), and in a sixth only one of them found a minimum with the molecule whole. So a lower structure is missed in a few per cent or more. In 25 cases, 1.3 to 2 times the area moved the energy by 0.02 eV on average (1%), and 0.19 at most. On ten metallic faces two more held layers moved CO's and O's energies by 0.06 eV on average (2%), and by 0.13 at most.", "adsorption_energy_eV": {"r²SCAN+rVV10": -0.85, "rev-vdW-DF2": -0.68, "vdW-DF2": -0.43}, "agreement": "The 3 functionals agree on the sign. They span 0.42 eV, or 49% of r²SCAN+rVV10's value.", "lower_product_from_another_start": {"about": "So in r²SCAN+rVV10 the whole adsorbate is at best metastable. The barrier to this wasn't calculated and may be high, and other products may lie lower.", "binding": "It is split into C3H9Si (bonded to the surface's Nb) and Cl (bonded to the surface's Nb). Within the adsorbate 1 Si–Cl bond opened.", "energy_from_the_same_zero_eV": {"r²SCAN+rVV10": -2.93, "rev-vdW-DF2": -2.54, "vdW-DF2": -1.72}}, "log10_of_the_desorption_rate_per_s": {"about": "Only an estimate, which takes the binding energy for the barrier. Its prefactor of 1e16 per second is assumed, and could be off by two or three powers of ten. Each 0.1 eV of error in the energy is about another, and r²SCAN+rVV10 mostly binds too strongly, so the true rate is probably higher, and may lie outside the range. A reaction may come first.", "150 °C": {"r²SCAN+rVV10": 6, "range_over_the_functionals": [6, 11]}, "300 °C": {"r²SCAN+rVV10": 9, "range_over_the_functionals": [9, 12]}}, "in_r²SCAN+rVV10": {"geometry": {"about": "A bond here is a distance within 0.4 Å of the sum of two covalent radii, or 0.3 Å with H.", "binding": "Its Cl is bonded to 3 Nb of the surface, in a hollow with no atom of the next layer beneath it.", "bonds_to_the_surface": {"adsorbate Cl (which had bonds to 1 Si) to surface Nb": {"ang": [2.71, 2.71, 2.8], "bond_index_ICOBI": [0.2, 0.19, 0.15]}}, "height_of_its_lowest_Cl_over_the_outermost_Nb_ang": 2.06, "its_most_changed_bonds_free_and_adsorbed_ang": {"Si–Cl": [[2.081, 2.227]], "Si–C": [[1.859, 1.843], [1.859, 1.844], [1.859, 1.851]]}, "largest_move_in_the_slab_but_for_H_ang": {"Nb": 0.12}, "shortest_distance_to_its_periodic_images_ang": 7.24}, "parts_of_the_energy_eV": {"straining_the_slab": 0.09, "straining_the_adsorbate": 0.19, "joining_the_two_in_those_shapes": -1.13}, "rVV10's_term_within_the_whole_eV": -0.44, "bader_charges_e": {"net_on_the_adsorbate's_atoms": -0.14, "at_its_closest_bonds_before_and_after": {"adsorbate Cl (which had bonds to 1 Si)": [-0.81, -0.89], "surface Nb": [-0.11, 0.04]}}, "dipole_of_the_free_adsorbate_debye": 2.26, "work_function_clean_and_covered_eV": [4.67, 3.25], "d_band_centre_of_the_clean_site_from_the_fermi_level_eV": {"Nb": 0.98}, "structure": {"about": "In Å, from the slab's nearest atom, with z along the outward normal.", "cell_ang": [[11.411, 0.0, 0.0], [-3.804, 10.758, 0.0], [0.0, 0.0, 28.0]], "adsorbate": ["Si -0.40 0.77 4.00", "C 1.06 1.90 3.92", "H 1.58 1.90 4.89", "H 1.77 1.57 3.16", "H 0.77 2.92 3.69", "C -0.02 -1.03 4.05", "H 0.39 -1.29 5.04", "H -0.91 -1.63 3.89", "H 0.72 -1.30 3.29", "C -1.73 1.32 5.16", "H -2.62 0.70 5.06", "H -1.38 1.24 6.20", "H -2.00 2.36 4.98", "Cl -1.41 1.08 2.04"], "nearest_atoms_of_the_slab": ["Nb 0.00 0.00 0.00", "Nb -1.07 2.84 0.01", "Nb -3.04 0.06 0.01", "Nb 1.85 2.74 -0.04", "Nb 0.88 -2.64 -0.02", "Nb 2.78 0.04 -0.02", "Nb -3.98 2.81 -0.02", "Nb -1.97 -2.66 -0.03", "Nb -2.01 1.42 -2.20", "Nb 4.62 2.78 -0.02"]}}, "as_the_other_functionals_relaxed_it": {"rev-vdW-DF2": {"lattice_longer_by_percent": 0.0, "binding": "Its Cl is bonded to 2 Nb of the surface.", "bond_from_its_Cl_to_Nb_ang": 2.73}, "vdW-DF2": {"lattice_longer_by_percent": 2.6, "binding": "Its Cl is bonded to 1 Nb of the surface.", "bond_from_its_Cl_to_Nb_ang": 2.94}}, "orbital_levels_from_the_vacuum_eV": {"about": "An empty level within 1.2 eV of the vacuum is left out.", "r²SCAN+rVV10": {"free_adsorbate": {"highest_filled": -7.3}}}, "runs_below": "They are those on the slab with its adsorbate, and any that ran out of memory. The references' had like inputs, and are left out with their warnings. The first steps were stopped after six on purpose, which the DFT code can call a failure.", "run_times": ["relaxations with a learned potential, and not DFT (78 atoms): 17 s on one shared H100.", "search for poses with the learned potential PET-MAD-S 1.6.0 and D3 (78 atoms): 498 s on 16 vCPUs (Intel Xeon).", "r²SCAN+rVV10 first steps from several poses in the DFT code, 4 runs (78 atoms): 1,334 to 4,230 s each on 8 vCPUs (AMD EPYC, Intel Xeon).", "r²SCAN+rVV10 relaxation, 5 runs (78 atoms): 345 to 4,026 s each on 8 vCPUs (AMD EPYC, Intel Xeon).", "r²SCAN+rVV10 single point, 3 runs (78 atoms): 174 to 457 s each on 16 vCPUs (AMD EPYC, Intel Xeon).", "rev-vdW-DF2 relaxation, 2 runs (78 atoms): 742 to 1,790 s each on 8 vCPUs (Intel Xeon).", "rev-vdW-DF2 single point, 2 runs (78 atoms): 99 to 174 s each on 16 vCPUs (AMD EPYC, Intel Xeon).", "run in the DFT code that needed more memory, 2 runs: 115 to 226 s each on 8 vCPUs (AMD EPYC, Intel Xeon).", "vdW-DF2 relaxation, 2 runs (78 atoms): 590 to 1,718 s each on 16 vCPUs (AMD EPYC, Intel Xeon).", "vdW-DF2 single point, 2 runs (78 atoms): 65 to 100 s each on 16 vCPUs (AMD EPYC, Intel Xeon)."]}